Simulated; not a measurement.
{"series": "Ions by the loss of NH2 from Zr(NH2)(NMe2)ₙ, in the gas", "what_changes": "the number of NMe2 ligands, n", "about": "These values are gathered from the members' own records, and the series may have further members that aren't given here. A pair of members is compared in the methods that have both. The methods disagree on it if two put it in opposite orders, each by more than any stated margin, and it's otherwise too close to tell if one is within that margin. Signs are counted likewise. A percentage is null where the mean size is within the margin. Agreement between methods doesn't show that they're right.", "quantities": [{"quantity": "the threshold at 0 K of dissociative attachment, with the electron on what is lost, in eV", "methods_and_checks": ["A threshold is the least energy that an electron has to bring for the parts at rest, with no barrier or resonance calculated, and a negative one means that the step gives out energy. Single points in PySCF, in a triple-zeta basis with diffuse functions (quadruple zeta for CCSD(T)), on ωB97X-D3(BJ) structures, with a shared spin–orbit shift and, unless the value is vertical, zero-point energy. A member may never have been made. Each ion has the lowest form that any start reached. Other isomers weren't searched for, and may lie lower. Thresholds of attachment aren't checked against measurements."], "members": [{"member": "e⁻ + Zr(NH2) → Zr + NH2⁻", "note": "The methods disagree on the spin of Zr(NH2): the quartet is lower in PBE0-D3(BJ) and r²SCAN-D4, by up to 0.06 eV. The relaxed Zr(NH2) is taken as the doublet in every method. In the reference determinant of B2GP-PLYP-D3(BJ), Zr(NH2) is a mixture of spins (⟨S²⟩ is 0.93, against 0.75 for a pure doublet), which makes B2GP-PLYP-D3(BJ) less sure. Its own record has more doubts.", "ωB97M-V": 3.29, "PBE0-D3(BJ)": 3.47, "r²SCAN-D4": 3.41, "B2GP-PLYP-D3(BJ)": 3.28, "CCSD(T)": 3.31}, {"member": "e⁻ + Zr(NH2)(NMe2) → Zr(NMe2) + NH2⁻", "note": "The methods disagree on the spin of Zr(NH2)(NMe2): the triplet is lower in PBE0-D3(BJ) and r²SCAN-D4, by up to 0.04 eV. The relaxed Zr(NH2)(NMe2) is taken as the singlet in every method. The methods disagree on the spin of Zr(NMe2): the quartet is lower in r²SCAN-D4, by up to 0.06 eV. The relaxed Zr(NMe2) is taken as the doublet in every method. Its own record has more doubts.", "ωB97M-V": 3.58, "PBE0-D3(BJ)": 3.79, "r²SCAN-D4": 3.78, "B2GP-PLYP-D3(BJ)": 3.6, "CCSD(T)": 3.48}, {"member": "e⁻ + Zr(NH2)(NMe2)2 → Zr(NMe2)2 + NH2⁻", "note": "The methods disagree on the spin of Zr(NMe2)2: the triplet is lower in r²SCAN-D4, by up to 0.03 eV. The relaxed Zr(NMe2)2 is taken as the singlet in every method. In ωB97M-V, Zr(NMe2)2 is a mixture of spins (⟨S²⟩ is 0.52, against 0.00 for a pure singlet), and no energy is corrected for that.", "ωB97M-V": 3.76, "PBE0-D3(BJ)": 3.84, "r²SCAN-D4": 3.78, "B2GP-PLYP-D3(BJ)": 3.86}], "agreement": {"margin": 0.05, "all methods": {"on_each_member's_sign": {"agree": 3, "disagree": 0}, "on_each_pair's_order": {"agree": 2, "disagree": 0, "too_close_to_tell": 1}}, "PBE0-D3(BJ) against ωB97M-V": {"on_each_member's_sign": {"agree": 3, "disagree": 0}, "on_each_pair's_order": {"agree": 2, "disagree": 0, "too_close_to_tell": 1}, "mean_difference": 0.157, "mean_absolute_difference_as_percent_of_the_mean_size": 4.4, "mean_absolute_difference_in_changes_between_members_as_percent_of_their_mean_size": 27.7}, "r²SCAN-D4 against ωB97M-V": {"on_each_member's_sign": {"agree": 3, "disagree": 0}, "on_each_pair's_order": {"agree": 2, "disagree": 0, "too_close_to_tell": 1}, "mean_difference": 0.113, "mean_absolute_difference_as_percent_of_the_mean_size": 3.2, "mean_absolute_difference_in_changes_between_members_as_percent_of_their_mean_size": 38.3}, "B2GP-PLYP-D3(BJ) against ωB97M-V": {"on_each_member's_sign": {"agree": 3, "disagree": 0}, "on_each_pair's_order": {"agree": 3, "disagree": 0}, "mean_difference": 0.0367, "mean_absolute_difference_as_percent_of_the_mean_size": 1.2, "mean_absolute_difference_in_changes_between_members_as_percent_of_their_mean_size": 23.4}, "CCSD(T) against ωB97M-V": {"on_each_member's_sign": {"agree": 2, "disagree": 0}, "on_each_pair's_order": {"agree": 1, "disagree": 0}, "mean_difference": -0.04, "mean_absolute_difference_as_percent_of_the_mean_size": 1.7, "mean_absolute_difference_in_changes_between_members_as_percent_of_their_mean_size": 41.4}}}, {"quantity": "the threshold at 0 K of dissociative ionisation, in eV", "methods_and_checks": ["A threshold is the least energy that an electron has to bring for the parts at rest, with no barrier or resonance calculated, and a negative one means that the step gives out energy. Single points in PySCF, in a triple-zeta basis with diffuse functions (quadruple zeta for CCSD(T)), on ωB97X-D3(BJ) structures, with a shared spin–orbit shift and, unless the value is vertical, zero-point energy. A member may never have been made. Each ion has the lowest form that any start reached. Other isomers weren't searched for, and may lie lower. The check that follows covers only the members that are marked as within it. On 16 measured thresholds of dissociative ionisation (of halomethanes, three hydrides and three carbonyls), ωB97M-V is off by a mean of 0.25 eV (2.1%), which passes the limit of 3% that was set beforehand, as do its trends."], "members": [{"member": "e⁻ + Zr(NH2) → Zr⁺ + NH2 + 2 e⁻", "note": "The methods disagree on the spin of Zr(NH2): the quartet is lower in PBE0-D3(BJ) and r²SCAN-D4, by up to 0.06 eV. The relaxed Zr(NH2) is taken as the doublet in every method. In the reference determinant of B2GP-PLYP-D3(BJ), Zr(NH2) is a mixture of spins (⟨S²⟩ is 0.93, against 0.75 for a pure doublet), which makes B2GP-PLYP-D3(BJ) less sure. Its own record has more doubts.", "ωB97M-V": 10.52, "PBE0-D3(BJ)": 10.33, "r²SCAN-D4": 10.31, "B2GP-PLYP-D3(BJ)": 10.45, "CCSD(T)": 10.66}, {"member": "e⁻ + Zr(NH2)(NMe2) → Zr(NMe2)⁺ (rearranged) + NH2 + 2 e⁻", "note": "Zr(NMe2)⁺ has 1 new Zr–C contact at a bonding distance (2.59 Å) and 1 new Zr–H contact at a bonding distance (2.32 Å). So this value isn't comparable with an intact ion's. The methods disagree on the spin of Zr(NH2)(NMe2): the triplet is lower in PBE0-D3(BJ) and r²SCAN-D4, by up to 0.04 eV. The relaxed Zr(NH2)(NMe2) is taken as the singlet in every method. In ωB97M-V, Zr(NH2)(NMe2) is a mixture of spins (⟨S²⟩ is 0.56, against 0.00 for a pure singlet), and no energy is corrected for that.", "ωB97M-V": 9.99, "PBE0-D3(BJ)": 9.83, "r²SCAN-D4": 9.79, "B2GP-PLYP-D3(BJ)": 9.9, "CCSD(T)": 10.08}, {"member": "e⁻ + Zr(NH2)(NMe2)2 → Zr(NMe2)2⁺ + NH2 + 2 e⁻", "ωB97M-V": 9.92, "PBE0-D3(BJ)": 9.79, "r²SCAN-D4": 9.74, "B2GP-PLYP-D3(BJ)": 9.83}], "agreement": {"margin": 0.05, "all methods": {"on_each_member's_sign": {"agree": 3, "disagree": 0}, "on_each_pair's_order": {"agree": 2, "disagree": 0, "too_close_to_tell": 1}}, "PBE0-D3(BJ) against ωB97M-V": {"on_each_member's_sign": {"agree": 3, "disagree": 0}, "on_each_pair's_order": {"agree": 2, "disagree": 0, "too_close_to_tell": 1}, "mean_difference": -0.16, "mean_absolute_difference_as_percent_of_the_mean_size": 1.6, "mean_absolute_difference_in_changes_between_members_as_percent_of_their_mean_size": 10.0}, "r²SCAN-D4 against ωB97M-V": {"on_each_member's_sign": {"agree": 3, "disagree": 0}, "on_each_pair's_order": {"agree": 2, "disagree": 0, "too_close_to_tell": 1}, "mean_difference": -0.197, "mean_absolute_difference_as_percent_of_the_mean_size": 1.9, "mean_absolute_difference_in_changes_between_members_as_percent_of_their_mean_size": 5.0}, "B2GP-PLYP-D3(BJ) against ωB97M-V": {"on_each_member's_sign": {"agree": 3, "disagree": 0}, "on_each_pair's_order": {"agree": 3, "disagree": 0}, "mean_difference": -0.0833, "mean_absolute_difference_as_percent_of_the_mean_size": 0.8, "mean_absolute_difference_in_changes_between_members_as_percent_of_their_mean_size": 3.3}, "CCSD(T) against ωB97M-V": {"on_each_member's_sign": {"agree": 2, "disagree": 0}, "on_each_pair's_order": {"agree": 1, "disagree": 0}, "mean_difference": 0.115, "mean_absolute_difference_as_percent_of_the_mean_size": 1.1, "mean_absolute_difference_in_changes_between_members_as_percent_of_their_mean_size": 9.4}}}, {"quantity": "the threshold at 0 K of dissociative attachment, with the electron on what remains, in eV", "methods_and_checks": ["A threshold is the least energy that an electron has to bring for the parts at rest, with no barrier or resonance calculated, and a negative one means that the step gives out energy. Single points in PySCF, in a triple-zeta basis with diffuse functions (quadruple zeta for CCSD(T)), on ωB97X-D3(BJ) structures, with a shared spin–orbit shift and, unless the value is vertical, zero-point energy. A member may never have been made. Each ion has the lowest form that any start reached. Other isomers weren't searched for, and may lie lower. Thresholds of attachment aren't checked against measurements."], "members": [{"member": "e⁻ + Zr(NH2) → Zr⁻ + NH2", "note": "The methods disagree on the spin of Zr(NH2): the quartet is lower in PBE0-D3(BJ) and r²SCAN-D4, by up to 0.06 eV. The relaxed Zr(NH2) is taken as the doublet in every method. In the reference determinant of B2GP-PLYP-D3(BJ), Zr(NH2) is a mixture of spins (⟨S²⟩ is 0.93, against 0.75 for a pure doublet), which makes B2GP-PLYP-D3(BJ) less sure. Its own record has more doubts.", "ωB97M-V": 3.67, "PBE0-D3(BJ)": 3.4, "r²SCAN-D4": 3.28, "B2GP-PLYP-D3(BJ)": 3.73, "CCSD(T)": 3.72}, {"member": "e⁻ + Zr(NH2)(NMe2) → Zr(NMe2)⁻ + NH2", "note": "The methods disagree on the spin of Zr(NH2)(NMe2): the triplet is lower in PBE0-D3(BJ) and r²SCAN-D4, by up to 0.04 eV. The relaxed Zr(NH2)(NMe2) is taken as the singlet in every method. In ωB97M-V, Zr(NH2)(NMe2) is a mixture of spins (⟨S²⟩ is 0.56, against 0.00 for a pure singlet), and no energy is corrected for that. Its own record has more doubts.", "ωB97M-V": 3.83, "PBE0-D3(BJ)": 3.77, "r²SCAN-D4": 3.72, "B2GP-PLYP-D3(BJ)": 3.92, "CCSD(T)": 3.79}, {"member": "e⁻ + Zr(NH2)(NMe2)2 → Zr(NMe2)2⁻ + NH2", "note": "In the reference determinant of B2GP-PLYP-D3(BJ), Zr(NMe2)2⁻ is a mixture of spins (⟨S²⟩ is 0.98, against 0.75 for a pure doublet), which makes B2GP-PLYP-D3(BJ) less sure.", "ωB97M-V": 4.08, "PBE0-D3(BJ)": 4.06, "r²SCAN-D4": 4.0, "B2GP-PLYP-D3(BJ)": 4.18}], "agreement": {"margin": 0.05, "all methods": {"on_each_member's_sign": {"agree": 3, "disagree": 0}, "on_each_pair's_order": {"agree": 3, "disagree": 0}}, "PBE0-D3(BJ) against ωB97M-V": {"on_each_member's_sign": {"agree": 3, "disagree": 0}, "on_each_pair's_order": {"agree": 3, "disagree": 0}, "mean_difference": -0.117, "mean_absolute_difference_as_percent_of_the_mean_size": 3.0, "mean_absolute_difference_in_changes_between_members_as_percent_of_their_mean_size": 61.0}, "r²SCAN-D4 against ωB97M-V": {"on_each_member's_sign": {"agree": 3, "disagree": 0}, "on_each_pair's_order": {"agree": 3, "disagree": 0}, "mean_difference": -0.193, "mean_absolute_difference_as_percent_of_the_mean_size": 5.0, "mean_absolute_difference_in_changes_between_members_as_percent_of_their_mean_size": 75.6}, "B2GP-PLYP-D3(BJ) against ωB97M-V": {"on_each_member's_sign": {"agree": 3, "disagree": 0}, "on_each_pair's_order": {"agree": 3, "disagree": 0}, "mean_difference": 0.0833, "mean_absolute_difference_as_percent_of_the_mean_size": 2.2, "mean_absolute_difference_in_changes_between_members_as_percent_of_their_mean_size": 9.8}, "CCSD(T) against ωB97M-V": {"on_each_member's_sign": {"agree": 2, "disagree": 0}, "on_each_pair's_order": {"agree": 1, "disagree": 0}, "mean_difference": 0.005, "mean_absolute_difference_as_percent_of_the_mean_size": 1.2, "mean_absolute_difference_in_changes_between_members_as_percent_of_their_mean_size": 56.3}}}]}